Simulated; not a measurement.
{"formula": "Fe6O7F5", "space_group": "P1", "property": "electric field gradients and quadrupole couplings", "method": {"name": "r²SCAN+U (U = 2.5 eV on Fe)", "program": "dft", "known_error": "In our tests on 74 crystals, none a known magnet or with a U, 83 quadrupole couplings lay typically 10% from the measured ones, but small ones can be far off, and in four salts with nearly degenerate d orbitals Fe's Mössbauer splittings were mostly 1.6 to 3 times too large."}, "notes": ["The gradients are for atoms at rest. Vzz is the tensor's principal value of largest size. A coupling is the size of eQVzz/h, for the isotope's tabulated quadrupole moment Q (Stone, IAEA, INDC(NDS)-0833, 2021). A site's number counts its element's sites in the structure's order.", "The gradients are those of the magnetic state, whose order, uneven filling of the orbitals or slight distortion can give a site a gradient or an asymmetry that the structure's symmetry forbids. Where it makes a site's atoms differ, the largest is given. An NQR line leaves out the hyperfine field of that order, which would split it.", "The remaining notes are on the crystal's structure and ground state.", "In our tests on oxides, the gap in r²SCAN with a U missed measured ones by 0.5 eV on average, and was about as often too wide as too narrow.", "r²SCAN+U can choose the wrong magnetic order, or give one to a crystal that really has none."], "caution": "Some of these results are doubtful; see the notes after them.", "values": {"sites": {"Fe1": {"Vzz_1e21_V_per_m2": -3.51, "asymmetry": 0.54}, "Fe2": {"Vzz_1e21_V_per_m2": 6.15, "asymmetry": 0.2}, "Fe3": {"Vzz_1e21_V_per_m2": 4.48, "asymmetry": 0.71}, "Fe4": {"Vzz_1e21_V_per_m2": 9.12, "asymmetry": 0.53}, "Fe5": {"Vzz_1e21_V_per_m2": 7.03, "asymmetry": 0.11}, "Fe6": {"Vzz_1e21_V_per_m2": 8.21, "asymmetry": 0.23}, "O1": {"Vzz_1e21_V_per_m2": 7.71, "asymmetry": 0.92, "Vzz_axis": "towards a neighbouring Fe", "isotope": "17O", "quadrupole_coupling_size_MHz": 4.77, "highest_NQR_line_MHz": 1.28}, "O2": {"Vzz_1e21_V_per_m2": -10.5, "asymmetry": 0.82, "Vzz_axis": "at 89° to its shortest bond (to Fe)", "isotope": "17O", "quadrupole_coupling_size_MHz": 6.48, "highest_NQR_line_MHz": 1.77}, "O3": {"Vzz_1e21_V_per_m2": -8.74, "asymmetry": 0.6, "Vzz_axis": "at 88° to its shortest bond (to Fe)", "isotope": "17O", "quadrupole_coupling_size_MHz": 5.41, "highest_NQR_line_MHz": 1.53}, "O4": {"Vzz_1e21_V_per_m2": -6.09, "asymmetry": 0.55, "Vzz_axis": "at 90° to its shortest bond (to Fe)", "isotope": "17O", "quadrupole_coupling_size_MHz": 3.77, "highest_NQR_line_MHz": 1.07}, "O5": {"Vzz_1e21_V_per_m2": -5.2, "asymmetry": 0.66, "Vzz_axis": "at 87° to its shortest bond (to Fe)", "isotope": "17O", "quadrupole_coupling_size_MHz": 3.22, "highest_NQR_line_MHz": 0.901}, "O6": {"Vzz_1e21_V_per_m2": -5.16, "asymmetry": 0.31, "Vzz_axis": "at 89° to its shortest bond (to Fe)", "isotope": "17O", "quadrupole_coupling_size_MHz": 3.19, "highest_NQR_line_MHz": 0.941}, "O7": {"Vzz_1e21_V_per_m2": -7.39, "asymmetry": 0.95, "Vzz_axis": "at 89° to its shortest bond (to Fe)", "isotope": "17O", "quadrupole_coupling_size_MHz": 4.58, "highest_NQR_line_MHz": 1.22}, "F1": {"Vzz_1e21_V_per_m2": -7.35, "asymmetry": 0.48}, "F2": {"Vzz_1e21_V_per_m2": -8.24, "asymmetry": 0.52}, "F3": {"Vzz_1e21_V_per_m2": -8.33, "asymmetry": 0.5}, "F4": {"Vzz_1e21_V_per_m2": -8.48, "asymmetry": 0.62}, "F5": {"Vzz_1e21_V_per_m2": -8.44, "asymmetry": 0.67}}}, "structure": {"cell": {"a": 4.58, "b": 5.578, "c": 7.596, "alpha": 86.05, "beta": 89.82, "gamma": 88.02}, "sites": [["Fe", "1a", 0, 0, 0], ["Fe", "1a", -0.0089, 0.6931, 0.3657], ["Fe", "1a", 0.0198, 0.3467, 0.6981], ["Fe", "1a", 0.5139, 0.8443, 0.6815], ["Fe", "1a", 0.547, 0.1663, 0.3393], ["Fe", "1a", 0.5839, 0.5194, 0.0295], ["O", "1a", 0.2377, 0.0433, 0.7796], ["O", "1a", 0.3405, 0.8856, 0.4622], ["O", "1a", 0.7093, 0.8068, 0.9058], ["O", "1a", 0.7305, 0.4726, 0.2611], ["O", "1a", 0.8249, 0.3031, 0.9154], ["O", "1a", 0.8358, 0.975, 0.2411], ["O", "1a", 0.8145, 0.649, 0.5968], ["F", "1a", 0.2272, 0.7048, 0.1179], ["F", "1a", 0.2319, 0.3849, 0.4601], ["F", "1a", 0.3235, 0.2188, 0.1171], ["F", "1a", 0.3211, 0.5422, 0.7944], ["F", "1a", 0.737, 0.1508, 0.579]], "relaxed_in": "r²SCAN+U (U = 2.5 eV on Fe)", "starting_structure": "a calculated one from the Materials Project"}, "ground_state": {"method": "r²SCAN+U", "program": "dft", "energy_above_hull_meV_per_atom": 68, "magnetic_order": "ferrimagnetic"}, "notes_on_the_results": {"notes": ["By Löwdin's projections, O1's p orbital along the axis of Vzz holds 1.57 electrons, and the two across it 1.76 each on average; O2's p orbital along the axis of Vzz holds 1.84 electrons, and the two across it 1.62 each on average; O3's p orbital along the axis of Vzz holds 1.83 electrons, and the two across it 1.64 each on average. These counts move charge from anions to cations, so they compare only between sites with like neighbours, and to about 0.03 electron. In our tests such counts followed large changes of a gradient, but not always those of about 10%.", "Where the asymmetry is near 1, Vzz's sign and axis say little.", "The remaining notes are on the crystal's structure and ground state.", "Another structure of this formula, one from the Materials Project in space group Pm, lies 21 meV per atom below the crystal.", "The electrons with a U may settle in several states, and this is the lowest that a search found in this cell."]}, "run_times": {"this_property": ["r²SCAN+U single point with electric field gradients (18 atoms, 192 k-points, spin-polarised): 2.4 min on 16 vCPUs (Intel Xeon).", "r²SCAN+U single point (18 atoms, 192 k-points, spin-polarised): 2.6 min on 16 vCPUs (Intel Xeon).", "Together these used 79 vCPU-minutes."]}}